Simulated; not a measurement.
{"formula": "PbCd(BO3)2", "space_group": "R-3", "property": "electric field gradients and quadrupole couplings", "method": {"name": "r²SCAN", "program": "dft", "known_error": "In our tests on 74 crystals, 83 quadrupole couplings of various elements lay typically 10% from the measured ones, and within 25% four times in five, though small ones can be far off."}, "notes": ["The gradients are for atoms at rest. Vzz is the tensor's principal value of largest size. A coupling is the size of eQVzz/h, for the isotope's tabulated quadrupole moment Q (Stone, IAEA, INDC(NDS)-0833, 2021).", "Spin–orbit coupling is left out, which can move the gradients at and beside Pb. In our tests it moved some heavy elements' by next to nothing, and Bi's in Bi₂Se₃ by over half.", "We haven't compared a gradient at Pb with measurement, so the known error doesn't cover it.", "The remaining notes are on the crystal's structure and ground state.", "The gap of an oxide of Zn, Cd, In or tetravalent Sn in r²SCAN is often half the real one."], "values": {"sites": {"Pb": {"Vzz_1e21_V_per_m2": -3.14, "asymmetry": 0.0}, "Cd": {"Vzz_1e21_V_per_m2": -4.11, "asymmetry": 0.0}, "B": {"Vzz_1e21_V_per_m2": 2.69, "asymmetry": 0.0, "Vzz_axis": "along c", "isotope": "11B", "quadrupole_coupling_size_MHz": 2.64, "highest_NQR_line_MHz": 1.32}, "O": {"Vzz_1e21_V_per_m2": -8.81, "asymmetry": 0.64, "isotope": "17O", "quadrupole_coupling_size_MHz": 5.45, "highest_NQR_line_MHz": 1.53}}}, "structure": {"cell": {"a": 4.934, "c": 16.084}, "sites": [["Pb", "3a", 0, 0, 0], ["Cd", "3b", 0, 0, 0.5], ["B", "6c", 0, 0, 0.2554], ["O", "18f", 0.0085, 0.2831, 0.7459]], "relaxed_in": "r²SCAN", "starting_structure": "a calculated one, made by putting other elements into a structure from the Materials Project or the Crystallography Open Database and relaxing it with the learned potential PET-OMat"}, "ground_state": {"method": "r²SCAN", "program": "dft", "energy_above_hull_meV_per_atom": 0, "magnetic_order": "none"}, "notes_on_the_results": {"notes": ["By Löwdin's projections, B's p orbital along the axis of Vzz holds 0.52 electrons, and the two across it 0.63 each on average. These counts move charge from anions to cations, so they compare only between sites with like neighbours, and to about 0.03 electron. In our tests an imbalance of under 0.2 electron followed the gradient poorly."]}, "run_times": {"this_property": ["r²SCAN single point with electric field gradients (10 atoms, 432 k-points): 15 s on 4 vCPUs (Intel Xeon).", "r²SCAN single point (10 atoms, 432 k-points): 15 s on 4 vCPUs (Intel Xeon).", "Together these used 2.0 vCPU-minutes."]}}